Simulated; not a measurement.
{"formula": "SiP2Se6", "space_group": "R3", "property": "effective masses", "method": {"name": "r²SCAN+rVV10 without spin–orbit coupling or phonons, as the bare bands' conductivity masses, averaged over each edge's carriers at 300 K", "program": "The DFT code and BoltzTraP2 26.3.1", "known_error": "In our tests against HSE06 with spin–orbit coupling, r²SCAN's mean masses were 8% off for the electrons of 12 semiconductors and 13% off for the holes of nine, which were mostly too light."}, "notes": ["A carrier's mass is the harmonic mean over directions.", "The distance to the next band is the least at one k-point, among the states within 0.1 eV of the edge.", "Coordinates of k are in the reciprocal axes of the conventional cell.", "The remaining notes are on the crystal's structure and ground state.", "The gap in r²SCAN+rVV10 is typically 20 to 30% too narrow, by our tests."], "values": {"electron_mass_mₑ": 0.27, "electron_masses_by_direction_mₑ": {"in the ab plane": 0.24, "along c": 0.37}, "electron_density_of_states_mass_mₑ": 0.26, "effective_density_of_conduction_states_at_300_K_per_cm3": 3.3e+18, "conduction_bottom_at": "Γ", "distance_to_the_next_conduction_band_eV": 1.57, "hole_mass_mₑ": 1.8, "hole_masses_by_direction_mₑ": {"in the ab plane": 1.3, "along c": 8.8}, "hole_density_of_states_mass_mₑ": 7.0, "effective_density_of_valence_states_at_300_K_per_cm3": 4.6e+20, "valence_top_at": "near k = (0.67, −0.36, 0.28)", "distance_to_the_next_valence_band_eV": 0.03}, "structure": {"cell": {"a": 6.192, "c": 19.781}, "sites": [["Si", "3a", 0, 0, 0], ["P", "3a", 0, 0, 0.2768], ["P", "3a", 0, 0, 0.3874], ["Se", "9b", 0.0062, 0.3055, 0.0821], ["Se", "9b", 0.0055, 0.703, 0.9169]], "relaxed_in": "r²SCAN+rVV10", "starting_structure": "a calculated one from the Alexandria database"}, "ground_state": {"method": "r²SCAN+rVV10", "program": "dft", "energy_above_hull_meV_per_atom": 12, "magnetic_order": "none"}, "run_times": {"this_property": ["r²SCAN+rVV10 single point with band energies, 2 runs (9 atoms, 50 k-points): 7 s (bands at 1 k-point) and 15 s (bands at 43 k-points) on 4 vCPUs (AMD EPYC).", "r²SCAN+rVV10 single point with band energies, 5 runs (9 atoms, 50 k-points): from 14 s (bands at 272 k-points) to 19 s (bands at 320 k-points) on 16 vCPUs (AMD EPYC), summing to 83 s.", "BoltzTraP2, band interpolation and Boltzmann transport (9 atoms, 5 bands, 818 irreducible k-points): 26 s on 4 vCPUs (Intel Xeon).", "Together these used 25 vCPU-minutes."]}}